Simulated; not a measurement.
{"formula": "NaTl3Tc2O8", "space_group": "C2/m", "property": "electric field gradients and quadrupole couplings", "method": {"name": "r²SCAN", "program": "dft", "known_error": "In our tests on 74 crystals, none a known magnet or with a U, 83 quadrupole couplings lay typically 10% from the measured ones, but small ones can be far off, and in four salts with nearly degenerate d orbitals Fe's Mössbauer splittings were mostly 1.6 to 3 times too large."}, "notes": ["The gradients are for atoms at rest. Vzz is the tensor's principal value of largest size. A coupling is the size of eQVzz/h, for the isotope's tabulated quadrupole moment Q (Stone, IAEA, INDC(NDS)-0833, 2021). A site's number counts its element's sites in the structure's order.", "Spin–orbit coupling is left out, which can move the gradients at and beside Tl. In our tests it moved some heavy elements' by next to nothing, and Bi's in Bi₂Se₃ by over half.", "We haven't compared a gradient at Tl1 and Tl2 with measurement, so the known error doesn't cover it.", "The gradients are those of the magnetic state, whose order, uneven filling of the orbitals or slight distortion can give a site a gradient or an asymmetry that the structure's symmetry forbids. Where it makes a site's atoms differ, the largest is given. An NQR line leaves out the hyperfine field of that order, which would split it.", "The remaining notes are on the crystal's structure and ground state.", "Without a U, r²SCAN can turn an insulating oxide or halide with moments into a metal.", "r²SCAN can give a metal moments that are too large, or that the real one lacks, and can choose the wrong order."], "caution": "Some of these results are doubtful; see the notes after them.", "structure": {"cell": {"a": 10.485, "b": 6.058, "c": 7.757, "beta": 90.27}, "sites": [["Na", "2a", 0, 0, 0], ["Tl", "2c", 0, 0, 0.5], ["Tl", "4i", 0.3238, 0, 0.1652], ["Tc", "4i", 0.331, 0, 0.7129], ["O", "4i", 0.1733, 0, 0.7949], ["O", "4i", 0.3454, 0, 0.4873], ["O", "8j", 0.1021, 0.2496, 0.2109]], "relaxed_in": "r²SCAN", "starting_structure": "a calculated one from the Alexandria database"}, "values": {"sites": {"Na": {"Vzz_1e21_V_per_m2": -0.62, "asymmetry": 0.63, "Vzz_axis": "along c", "isotope": "23Na", "quadrupole_coupling_size_MHz": 1.56, "highest_NQR_line_MHz": 0.832}, "Tl1": {"Vzz_1e21_V_per_m2": -11.4, "asymmetry": 0.2}, "Tl2": {"Vzz_1e21_V_per_m2": -8.05, "asymmetry": 0.76}, "Tc": {"Vzz_1e21_V_per_m2": -7.81, "asymmetry": 0.18, "isotope": "99Tc", "quadrupole_coupling_size_MHz": 24.4, "highest_NQR_line_MHz": 4.05}, "O1": {"Vzz_1e21_V_per_m2": -5.32, "asymmetry": 0.63, "isotope": "17O", "quadrupole_coupling_size_MHz": 3.29, "highest_NQR_line_MHz": 0.926}, "O2": {"Vzz_1e21_V_per_m2": 5.7, "asymmetry": 0.93, "isotope": "17O", "quadrupole_coupling_size_MHz": 3.53, "highest_NQR_line_MHz": 0.944}, "O3": {"Vzz_1e21_V_per_m2": -4.53, "asymmetry": 0.9, "isotope": "17O", "quadrupole_coupling_size_MHz": 2.8, "highest_NQR_line_MHz": 0.753}}}, "ground_state": {"method": "r²SCAN", "program": "dft", "energy_above_hull_meV_per_atom": 16, "magnetic_order": "ferromagnetic", "kind_of_order_is_decided_in_this_method": false}, "notes_on_the_results": {"notes": ["At Tl1, Tl2, Tc, O1, O2 and O3, a coarser mesh of k-points may change the gradient by up to a quarter, or by 0.04 × 10²¹ V/m² where it is small.", "Where the asymmetry is near 1, Vzz's sign and axis say little.", "The remaining notes are on the crystal's structure and ground state.", "The crystal's relaxation began in space group P-3m1 with 14 atoms in the primitive cell, and didn't keep that symmetry.", "The magnetic order is undecided, since the lowest states are too close to rank with confidence."]}, "run_times": {"this_property": ["r²SCAN single point with electric field gradients, 2 runs (28 atoms, spin-polarised): 1.8 min (120 k-points) and 2.1 min (225 k-points) on 16 vCPUs (Intel Xeon)."]}}